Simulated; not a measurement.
{"formula": "MoO3", "space_group": "P2_1/c", "property": "electric field gradients and quadrupole couplings", "method": {"name": "r²SCAN", "program": "dft", "known_error": "In our tests on 74 crystals, 83 quadrupole couplings of various elements lay typically 10% from the measured ones, and within 25% four times in five, though small ones can be far off."}, "notes": ["The gradients are for atoms at rest. Vzz is the tensor's principal value of largest size. A coupling is the size of eQVzz/h, for the isotope's tabulated quadrupole moment Q (Stone, IAEA, INDC(NDS)-0833, 2021). A site's number counts its element's sites in the structure's order.", "The remaining notes are on the crystal's structure and ground state.", "A crystal with this formula and space group has been made, but this one began from another, predicted structure, and needn't have the same arrangement of atoms.", "The gap in r²SCAN is typically 20 to 30% too narrow, by our tests."], "caution": "Some of these results are doubtful; see the notes after them.", "structure": {"cell": {"a": 5.53, "b": 5.484, "c": 7.183, "beta": 91.26}, "sites": [["Mo", "4e", 0.2437, 0.1665, 0.2411], ["O", "4e", 0.0238, 0.505, 0.2846], ["O", "4e", 0.2537, 0.1884, 0.5033], ["O", "4e", 0.4597, 0.5574, 0.7151]], "relaxed_in": "r²SCAN", "starting_structure": "a guess, made by putting other elements into another crystal's structure, and relaxing or resizing it with learned potentials"}, "values": {"sites": {"Mo": {"Vzz_1e21_V_per_m2": -9.19, "asymmetry": 0.79, "isotope": "95Mo", "quadrupole_coupling_size_MHz": 4.89, "highest_NQR_line_MHz": 1.34}, "O1": {"Vzz_1e21_V_per_m2": -2.27, "asymmetry": 0.78, "Vzz_axis": "at 73° to its shortest bond (to Mo)", "isotope": "17O", "quadrupole_coupling_size_MHz": 1.4, "highest_NQR_line_MHz": 0.385}, "O2": {"Vzz_1e21_V_per_m2": 6.71, "asymmetry": 0.02, "Vzz_axis": "along c (towards a neighbouring Mo)", "isotope": "17O", "quadrupole_coupling_size_MHz": 4.15, "highest_NQR_line_MHz": 1.25}, "O3": {"Vzz_1e21_V_per_m2": -1.59, "asymmetry": 0.97, "isotope": "17O", "quadrupole_coupling_size_MHz": 0.983, "highest_NQR_line_MHz": 0.261}}}, "ground_state": {"method": "r²SCAN", "program": "dft", "energy_above_hull_meV_per_atom": 0, "magnetic_order": "none"}, "notes_on_the_results": {"notes": ["By Löwdin's projections, O1's p orbital along the axis of Vzz holds 1.62 electrons, and the two across it 1.55 each on average; O2's p orbital along the axis of Vzz holds 1.50 electrons, and the two across it 1.67 each on average; O3's p orbital along the axis of Vzz holds 1.60 electrons, and the two across it 1.56 each on average. These counts move charge from anions to cations, so they compare only between sites with like neighbours, and to about 0.03 electron. In our tests an imbalance of under 0.2 electron followed the gradient poorly.", "Where the asymmetry is near 1, Vzz's sign and axis say little."]}, "run_times": {"this_property": ["r²SCAN single point with electric field gradients (16 atoms, 200 k-points): 5 s on 16 vCPUs (AMD EPYC).", "r²SCAN single point (16 atoms, 200 k-points): 9 s on 16 vCPUs (AMD EPYC).", "Together these used 3.7 vCPU-minutes."]}}